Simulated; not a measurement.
{"formula": "CsNp2O7", "space_group": "Pm", "property": "relaxed structure and formation energy", "method": {"name": "r²SCAN+U (U = 1 eV on Np)", "program": "dft", "known_error": "On 18 oxides and halides of Np and Pu in our tests, each left out of the fit of its elements' energies, it missed measured formation enthalpies by 0.04 eV per atom on average, but, partly against estimated enthalpies, it put some halides 0.05 to 0.27 too low."}, "notes": ["A learned potential took the relaxation's first steps, and DFT finished it. No distortion of lower symmetry was looked for, except any that an order of spins or orbitals brings, so the crystal may be unstable against one.", "The values with spin–orbit coupling rest on a further run, with no atom moved and the spins started along c. All the others leave it out.", "The hull is built from a list of measured and predicted phases of these elements, in the same method. Most of those were relaxed by a learned potential and then loosely by DFT, which in a few left the potential's cell as it was.", "The energies of the metals with a U, and of O₂, F₂ and Cl₂, each have a shift that is fitted to measured formation enthalpies.", "A label such as Np1 counts that element's sites, in the structure's order.", "The formation energy is relative to bcc Cs, Np's fitted energy and O₂'s fitted energy.", "The moments on neptunium are the spins alone, without the orbital moment, which opposes the spin and is usually as large or larger. The real moments on neptunium, and their order, may be quite different, or they may vanish.", "Neptunium has no stable isotope, so this crystal is radioactive.", "Its gap is called direct or indirect in the zone of the magnetic cell, which is twice as large as the crystal's primitive cell and folds its bands.", "The formation energy isn't corrected for spin–orbit coupling.", "In our tests on NpO₂ and PuO₂, the gap in r²SCAN+U was 0.9 to 1.4 eV too narrow (against the measured gaps in McCleskey et al., J. Appl. Phys. 113, 013515, 2013).", "With spin–orbit coupling a gap in r²SCAN+U is usually too narrow, so it needn't be nearer the real one than the gap without.", "r²SCAN+U can choose the wrong magnetic order, or give one to a crystal that really has none.", "With a U, an order of the f orbitals can distort a crystal far more than it really does."], "caution": "Some of these results are doubtful; see the notes after them.", "values": {"formation_energy_eV_per_atom": -2.61, "energy_above_hull_meV_per_atom": 55, "band_gap_eV": 1.37, "gap_is_direct": false, "least_direct_gap_eV": 1.4, "density_g_per_cm3": 6.84, "volume_Å3_per_atom": 17.45, "magnetic_order": "antiferromagnetic", "kind_of_order_is_decided_in_this_method": true, "net_moment_μB_per_formula_unit": 0.0, "band_gap_with_spin_orbit_eV": 0.83, "dimensions_of_bonding": 3, "is_polar": true, "nearest_neighbours_Å": {"Np–O": 1.8, "Cs–O": 2.98}, "neighbours": {"Cs": "12 O at 2.98 to 3.56 Å [2 more O at 3.88 to 3.98 Å]", "Np1": "6 O (2 at 1.80 to 1.83 and 4 at 2.07 to 2.29 Å, the nearest two 179° apart) [NpO₆ octahedron, uneven bonds, angles 79 to 99°]", "Np2": "6 O (5 at 1.80 to 2.19 and 1 at 2.66 Å) [1 more O at 3.22 Å]", "O1 and O2": "2 Np at 2.10 Å (178° apart) and 1 Cs at 3.52 to 3.56 Å", "O3": "2 Np at 1.83 and 2.66 Å (144° apart) and 2 Cs at 3.51 Å", "O4": "2 Np at 1.92 and 2.29 Å (130° apart) and 2 Cs at 3.44 Å", "O5": "2 Np at 2.07 and 2.19 Å (147° apart) and 2 Cs at 3.12 Å", "O6 and O7": "1 Np at 1.80 Å and 2 Cs at 2.98 to 3.12 Å"}, "shortest_distances_of_other_pairs_Å": {"Np–Np": 3.83}, "lowest_mixture_of_other_formulas": [{"formula": "CsNpO4", "space_group": "P2_1/c", "share_of_atoms": 0.6, "formation_energy_eV_per_atom": -2.544, "structure_is_by_analogy": true}, {"formula": "NpO3", "space_group": "I4/mcm", "share_of_atoms": 0.4, "formation_energy_eV_per_atom": -2.846, "structure_is_by_analogy": true}], "energy_above_that_mixture_meV_per_atom": 55}, "structure": {"cell": {"a": 6.248, "b": 4.2, "c": 7.192, "beta": 112.39}, "sites": [["Cs", "1a", 0, 0, 0], ["Np", "1b", 0.3217, 0.5, 0.6867], ["Np", "1b", 0.6052, 0.5, 0.2996], ["O", "1a", 0.3193, 0, 0.6894], ["O", "1a", 0.6033, 0, 0.3036], ["O", "1b", 0.0074, 0.5, 0.6118], ["O", "1b", 0.3413, 0.5, 0.3747], ["O", "1b", 0.3628, 0.5, 0.9859], ["O", "1b", 0.6297, 0.5, 0.7551], ["O", "1b", 0.8336, 0.5, 0.2059]], "relaxed_in": "r²SCAN+U (U = 1 eV on Np)", "before_relaxation": {"source": "a calculated one from the Alexandria database", "space_group": "P2/m", "cell": {"a": 6.953, "b": 4.195, "c": 7.018, "beta": 104.35}, "sites": [["Cs", "1a", 0, 0, 0], ["Np", "2n", 0.3885, 0.5, 0.6936], ["O", "1e", 0.5, 0.5, 0], ["O", "2m", 0.3885, 0, 0.6961], ["O", "2n", 0.1325, 0.5, 0.7221], ["O", "2n", 0.3483, 0.5, 0.3496]]}}, "notes_on_the_results": {"notes": ["The crystal's relaxation began in space group P2/m with 10 atoms in the primitive cell, and didn't keep that symmetry.", "Through its 6 O, each Np shares corners with 5 Np (Np–O–Np 130 to 178°). That count leaves out Cs.", "No other structure of this formula was found to lie lower.", "Occupations of the f shells' natural orbitals, out of 1 for each spin, with U = 1 eV on Np: Np2, majority 1.00, 0.55, 0.32, 0.23, 0.16, 0.13, 0.10 and minority 0.48, 0.23, 0.20, 0.13, 0.11, 0.10, 0.00; Np1, 0.58, 0.31, 0.29, 0.23, 0.22, 0.18, 0.00 in both spins. These 5f orbitals are found without spin–orbit coupling, which would mix them, so the real states are combinations of them.", "The electrons with a U may settle in several states, and this is the lowest that a search found in this cell. The orbitals with a U have less symmetry than the starting structure, and the atoms were free to follow."]}, "run_times": {"relaxation_and_ground_state": ["The learned potential PET-OMat, first guess at the structure, which DFT may not use (10 atoms): 7 s on 4 vCPUs (Intel Xeon).", "r²SCAN+U single point, 26 runs: from 28 s (10 atoms, 48 k-points, spin-polarised) to 8.6 min (20 atoms, 120 k-points, spin-polarised) on 4 vCPUs, summing to 46 min.", "r²SCAN+U single point, 9 runs (spin-polarised): from 20 s (10 atoms, 128 k-points, light settings) to 2.2 min (20 atoms, 64 k-points, light settings) on 16 vCPUs, summing to 7.4 min.", "r²SCAN+U single point (20 atoms, 18 k-points, spin-polarised, light settings): 4 s on one H100 GPU.", "r²SCAN+U search for the lowest filling of the orbitals, 3 runs (spin-polarised, light settings): from 31 s to 47 s (both of those: 10 atoms, 18 k-points) on 4 vCPUs, summing to 1.9 min.", "r²SCAN+U relaxation, 3 runs (10 atoms, spin-polarised): from 77 s (48 k-points, 2 steps) to 16 min (120 k-points, 20 steps) on 4 vCPUs (Intel Xeon), summing to 20 min.", "r²SCAN+U relaxation, 2 runs (20 atoms, spin-polarised): 50 s (60 k-points, 2 steps) and 6.2 min (50 k-points, 19 steps) on 16 vCPUs (AMD EPYC).", "r²SCAN+U single point with band energies, 2 runs (20 atoms, spin-polarised): 1.9 min (24 k-points, bands at 12 k-points) and 8.7 min (120 k-points, bands at 76 k-points) on 4 vCPUs (Intel Xeon 6975P-C).", "r²SCAN+U single point with band energies (20 atoms, 120 k-points, bands at 20 k-points, spin-polarised): 14 s on one H100 GPU.", "r²SCAN+U+SOC single point with band energies, 2 runs (20 atoms, 24 k-points): 2.6 min (bands at 12 k-points) and 11 min (with a search for the band edges over many further k-points) on 16 vCPUs.", "Together these used 13 vCPU-hours and 18 s of an H100."]}}